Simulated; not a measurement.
{"formula": "V4Zn5", "space_group": "I4/mmm", "property": "surface energy and work function", "of": {"face": "(1 0 1)", "termination": "half a plane of V2Zn, with VZn2 at 1.02 Å beneath it as cut"}, "method": {"name": "r²SCAN on a slab", "program": "dft", "known_error": "In our r²SCAN tests on four faces of Fe and Ni, work functions were 0.25 to 1.0 eV too low, and Fe's mean surface energy matched measurement; other magnets' are untested."}, "notes": ["Those differ slightly, which adds to the error of any difference between the runs, and can by itself fail a check.", "The slab was started in the crystal's magnetic order, and no other was tried at the face.", "The surface stress is rough: in our test on one face of a metal, it went from 0.8 to 1.9 N/m with the mesh and the thickness.", "The moments are sizes, for each element's outermost atoms, however deep those lie. Each is within a sphere whose radius is about 0.4 of its atom's shortest bond, so a change in that bond at the face changes the value by that alone.", "The cut leaves half of one plane on each side, and a face that ends in a whole plane can have very different values.", "The slab is bare and stoichiometric. A learned potential (PET-OMat) chose its cut and starting positions, from which r²SCAN relaxed it. A reconstruction may have been missed, and no other thickness was tried."], "caution": "The crystal's structure or ground state is in some doubt; see the notes after the results.", "values": {"surface_energy_J_per_m2": 1.92, "work_function_eV": 3.87, "tensile_surface_stress_averaged_over_directions_N_per_m": 1.4, "outer_atoms_move_out_from_slab_middle_A": {"V": -0.14, "Zn": -0.17}, "moment_within_spheres_of_topmost_atoms_μB": {"V": 1.95}, "their_moment_within_spheres_in_the_crystal_μB": {"V": 0.83}}, "structure": {"cell": {"a": 8.727, "c": 3.244}, "sites": [["V", "8i", 0.3421, 0, 0], ["Zn", "2a", 0, 0, 0], ["Zn", "8h", 0.3304, 0.3304, 0]], "relaxed_in": "r²SCAN", "starting_structure": "a calculated one from the Materials Project", "slab": {"atoms": 72, "thickness_A": 12.2, "surface_cell": {"a": 8.73, "b": 9.31, "gamma": 90.0}}}, "ground_state": {"method": "r²SCAN", "program": "dft", "energy_above_hull_meV_per_atom": 39, "magnetic_order": "antiferromagnetic"}, "notes_on_the_results": {"notes": ["The cut breaks 27.1 V–Zn (2.66 to 2.99 Å), 19.7 V–V (2.54 to 3.24 Å) and 14.8 Zn–Zn (2.56 to 2.65 Å) bonds per nm², for the two new faces together.", "Another cut of this face gives 1.89 J/m², as the mean of its two sides.", "The remaining notes are on the crystal's structure and ground state.", "DFT often gives a metal weak moments that the real one lacks, so this one's may not be real."]}, "run_times": {"this_property": ["The learned potential PET-OMat, first guess at the structure, which DFT may not use (9 atoms): 9 s on 4 vCPUs (AMD EPYC).", "The learned potential PET-OMat, screening and relaxations of candidate slabs, 3 runs (at most 96 atoms): from 42 s (1 face) to 1.9 min (12 faces) on 16 vCPUs (Intel Xeon), summing to 3.3 min.", "r²SCAN relaxation in a fixed cell (18 atoms, 72 k-points, spin-polarised, cell with vacuum, 5 steps): 10 min on 16 vCPUs (AMD EPYC).", "r²SCAN single point, 10 runs (spin-polarised): from 48 s (9 atoms, 1,782 k-points) to 4.9 min (72 atoms, 42 k-points, cell with vacuum) on 16 vCPUs, summing to 22 min.", "r²SCAN relaxation in a fixed cell, 4 runs (spin-polarised, cell with vacuum): from 74 s (27 atoms, 60 k-points, 5 steps) to 6.1 min (72 atoms, 20 k-points, 9 steps) on 16 vCPUs (AMD EPYC), summing to 12 min.", "Together these used 13 vCPU-hours.", "These runs were for 5 cuts of its faces together."]}}